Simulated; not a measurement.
{"formula": "Tl6MoBr12", "space_group": "P-1", "property": "Bader charges", "method": {"name": "r²SCAN+rVV10, with Bader's analysis of the density", "program": "our DFT code", "known_error": "In our tests on over 100 crystals, our DFT code's and VASP's mean charges of an element differed by 0.01 e in the median, and by about 0.3 e at most, in perchlorates, where our DFT code's match a calculation with all the electrons."}, "notes": ["Sites are numbered by element in the order of the structure's list, and are given only where an element's atoms differ by 0.05 e or more.", "A Bader charge is not an oxidation state: in a salt it's usually smaller, and in an alloy it also counts how the atoms share the space.", "Our own script averages the atoms' charges, and gives any maximum of the density on a bond between two like atoms of a non-metal or metalloid to those atoms.", "Electrons between the atoms, as in an electride, count as an atom's unless the density has a maximum there.", "The values leave out spin–orbit coupling.", "The remaining notes are on the crystal's structure and ground state.", "Without a U, r²SCAN+rVV10 can turn an insulating oxide or halide with moments into a metal.", "r²SCAN+rVV10 can give a metal moments that are too large, or that the real one lacks, and can choose the wrong order."], "values": {"mean_charges_e": {"Tl": 0.76, "Mo": 1.6, "Br": -0.51}, "charges_of_unlike_sites_e": {"Tl1": 0.86, "Tl2": 0.69, "Tl3": 0.71, "Br1": -0.48, "Br2": -0.5, "Br3": -0.5, "Br4": -0.52, "Br5": -0.53, "Br6": -0.55}, "mean_basin_volumes_Å3": {"Tl": 28.6, "Mo": 13.9, "Br": 35.0}}, "structure": {"cell": {"a": 8.048, "b": 8.469, "c": 9.124, "alpha": 89.45, "beta": 87.14, "gamma": 78.37}, "sites": [["Tl", "2i", 0.1562, 0.6523, 0.3285], ["Tl", "2i", 0.2416, 0.1727, 0.3994], ["Tl", "2i", 0.3525, 0.3173, 0.8705], ["Mo", "1a", 0, 0, 0], ["Br", "2i", 0.0704, 0.6944, 0.003], ["Br", "2i", 0.0874, 0.0106, 0.7263], ["Br", "2i", 0.136, 0.5344, 0.6319], ["Br", "2i", 0.2997, 0.001, 0.0703], ["Br", "2i", 0.4221, 0.4078, 0.2035], ["Br", "2i", 0.4224, 0.8055, 0.4296]], "relaxed_in": "r²SCAN+rVV10", "starting_structure": "a calculated one from the Alexandria database"}, "ground_state": {"method": "r²SCAN+rVV10", "program": "our DFT code", "energy_above_hull_meV_per_atom": 81, "magnetic_order": "ferromagnetic"}, "notes_on_the_results": {"notes": ["The remaining notes are on the crystal's structure and ground state.", "The crystal's relaxation began in space group R-3 with 19 atoms in the primitive cell, and didn't keep that symmetry."]}, "run_times": {"this_property": ["Our DFT code, r²SCAN+rVV10 single point with Bader charges (38 atoms, 80 k-points, spin-polarised): 11 min on 16 vCPUs (Intel Xeon)."]}}